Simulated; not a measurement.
{"formula": "Tl2B4O7", "space_group": "P-1", "property": "relaxed structure and formation energy", "method": {"name": "r²SCAN", "program": "our DFT code", "known_error": "On oxides and halides in our tests, it missed measured formation enthalpies by 0.07 eV per atom and volumes by 1% on average. Its competing phases and elements may have used any of our builds. Put on one zero, their energies agreed within 0.13 meV per atom in nine of ten, but about one magnetic run in fifty ended in another state."}, "notes": ["The values with spin–orbit coupling rest on a further run, with no atom moved. All the others leave it out. In our tests on six compounds, our DFT code and VASP differed by 0.01 eV per atom on average in the coupling's effect on the formation energy.", "The hull is built from a list of measured and predicted phases of these elements, in the same method. Most of those were relaxed by a learned potential and then loosely by DFT, which in a few left the potential's cell as it was.", "Without spin–orbit coupling, which lowers free atoms of Tl, Pb, Bi and Po, the cohesive energy is too high.", "A label such as Tl1 counts that element's sites, in the structure's order.", "The formation energy is relative to hcp Tl, α-rhombohedral B and O₂ molecules.", "Our list of phases has no other structure of this formula, so none was compared.", "The gap in r²SCAN is typically 20 to 30% too narrow, by our tests.", "With spin–orbit coupling a gap in r²SCAN is usually too narrow, so it needn't be nearer the real one than the gap without."], "caution": "Some of these results are doubtful; see the notes after them.", "structure": {"cell": {"a": 6.763, "b": 13.257, "c": 13.408, "alpha": 119.16, "beta": 91.88, "gamma": 91.36}, "sites": [["Tl", "2i", 0.0246, 0.103, 0.4476], ["Tl", "2i", 0.1176, 0.041, 0.9112], ["Tl", "2i", 0.219, 0.4793, 0.0594], ["Tl", "2i", 0.3066, 0.5578, 0.4332], ["Tl", "2i", 0.398, 0.8325, 0.3872], ["Tl", "2i", 0.4489, 0.2311, 0.1339], ["B", "2i", 0.0428, 0.71, 0.7851], ["B", "2i", 0.0853, 0.3134, 0.3989], ["B", "2i", 0.0866, 0.3324, 0.7334], ["B", "2i", 0.0959, 0.7587, 0.1674], ["B", "2i", 0.1665, 0.4187, 0.6109], ["B", "2i", 0.1704, 0.7079, 0.9647], ["B", "2i", 0.2131, 0.1571, 0.7301], ["B", "2i", 0.2476, 0.7919, 0.6849], ["B", "2i", 0.2624, 0.5237, 0.8111], ["B", "2i", 0.3573, 0.867, 0.1295], ["B", "2i", 0.4002, 0.1818, 0.3563], ["B", "2i", 0.404, 0.9877, 0.7176], ["O", "2i", 0.0171, 0.6938, 0.8773], ["O", "2i", 0.05, 0.346, 0.6312], ["O", "2i", 0.0708, 0.1583, 0.8004], ["O", "2i", 0.0836, 0.678, 0.0448], ["O", "2i", 0.0926, 0.3424, 0.3066], ["O", "2i", 0.0941, 0.7004, 0.2348], ["O", "2i", 0.1151, 0.718, 0.5876], ["O", "2i", 0.1688, 0.4436, 0.8302], ["O", "2i", 0.1672, 0.4137, 0.5069], ["O", "2i", 0.1964, 0.7806, 0.7859], ["O", "2i", 0.2085, 0.2131, 0.373], ["O", "2i", 0.236, 0.2439, 0.7036], ["O", "2i", 0.2365, 0.9135, 0.7131], ["O", "2i", 0.2697, 0.8238, 0.0215], ["O", "2i", 0.2831, 0.8305, 0.2007], ["O", "2i", 0.2858, 0.5042, 0.7003], ["O", "2i", 0.3325, 0.6267, 0.9008], ["O", "2i", 0.3386, 0.068, 0.6785], ["O", "2i", 0.4395, 0.0799, 0.354], ["O", "2i", 0.4546, 0.7534, 0.6584], ["O", "2i", 0.4847, 0.0554, 0.8388]], "relaxed_in": "r²SCAN", "before_relaxation": {"source": "a measured one from the Crystallography Open Database", "space_group": "P-1", "cell": {"a": 6.741, "b": 13.225, "c": 13.389, "alpha": 119.09, "beta": 92.29, "gamma": 91.01}, "sites": [["Tl", "2i", 0.03, 0.0999, 0.4463], ["Tl", "2i", 0.1143, 0.0344, 0.9061], ["Tl", "2i", 0.2239, 0.4773, 0.0587], ["Tl", "2i", 0.3108, 0.5567, 0.4305], ["Tl", "2i", 0.3961, 0.8332, 0.3882], ["Tl", "2i", 0.4425, 0.2329, 0.1342], ["B", "2i", 0.0464, 0.7108, 0.7835], ["B", "2i", 0.0794, 0.317, 0.402], ["B", "2i", 0.0848, 0.3303, 0.7323], ["B", "2i", 0.0948, 0.7602, 0.1671], ["B", "2i", 0.1643, 0.4187, 0.6113], ["B", "2i", 0.1688, 0.7078, 0.9642], ["B", "2i", 0.2143, 0.1554, 0.7275], ["B", "2i", 0.2489, 0.7891, 0.6815], ["B", "2i", 0.2636, 0.5242, 0.8138], ["B", "2i", 0.3529, 0.8676, 0.1299], ["B", "2i", 0.396, 0.1831, 0.3569], ["B", "2i", 0.4051, 0.9837, 0.7145], ["O", "2i", 0.0204, 0.6934, 0.876], ["O", "2i", 0.0487, 0.3469, 0.6316], ["O", "2i", 0.072, 0.1588, 0.8008], ["O", "2i", 0.0822, 0.6799, 0.0456], ["O", "2i", 0.0909, 0.3445, 0.3085], ["O", "2i", 0.0951, 0.702, 0.2351], ["O", "2i", 0.1192, 0.7154, 0.585], ["O", "2i", 0.1684, 0.4435, 0.8328], ["O", "2i", 0.1709, 0.4128, 0.5084], ["O", "2i", 0.1994, 0.7785, 0.7838], ["O", "2i", 0.2054, 0.2132, 0.3742], ["O", "2i", 0.2366, 0.2442, 0.7036], ["O", "2i", 0.2366, 0.9112, 0.711], ["O", "2i", 0.2716, 0.8237, 0.0203], ["O", "2i", 0.2824, 0.8324, 0.2013], ["O", "2i", 0.2889, 0.5034, 0.7038], ["O", "2i", 0.3379, 0.6253, 0.9022], ["O", "2i", 0.3392, 0.0669, 0.6762], ["O", "2i", 0.4364, 0.0807, 0.3556], ["O", "2i", 0.4591, 0.752, 0.6588], ["O", "2i", 0.4822, 0.0519, 0.8358]]}}, "values": {"formation_energy_eV_per_atom": -2.235, "energy_above_hull_meV_per_atom": 0, "cohesive_energy_eV_per_atom": 5.99, "band_gap_eV": 3.6, "gap_is_direct": false, "least_direct_gap_eV": 3.67, "density_g_per_cm3": 5.36, "volume_Å3_per_atom": 13.44, "magnetic_order": "none", "formation_energy_with_spin_orbit_eV_per_atom": -2.209, "band_gap_with_spin_orbit_eV": 3.41, "least_direct_gap_with_spin_orbit_eV": 3.48, "dimensions_of_bonding": 3, "is_polar": false, "nearest_neighbours_Å": {"B–O": 1.36, "Tl–O": 2.47}, "neighbours": {"Tl1": "4 O at 2.47 to 2.95 Å [TlO₄, all to one side, with angles of 52 to 108°; 2 more O at 3.07 to 3.12 Å]", "Tl2": "3 O (1 at 2.53, 1 at 2.64 and 1 at 2.73 Å) [TlO₃, with angles of 54, 74 and 75°; 2 more O at 3.09 to 3.11 Å]", "Tl3": "6 O at 2.69 to 3.22 Å [2 more O at 3.50 to 3.61 Å]", "Tl4": "5 O at 2.55 to 3.04 Å [2 more O at 3.24 to 3.31 Å]", "Tl5 and Tl6": "4 O at 2.58 to 2.78 Å [TlO₄, all to one side, with angles of 51 to 119°; 1 more O at 3.22 to 3.25 Å]", "B1, B5, B7, B9, B10 and B11": "3 O at 1.36 to 1.39 Å", "B2, B3, B4, B6, B8 and B12": "4 O at 1.43 to 1.52 Å", "O1": "2 B at 1.37 and 1.48 Å (127° apart) and 1 Tl at 3.22 Å", "O2, O4, O6, O8 and O20": "2 B at 1.36 to 1.50 Å (121 to 123° apart) and 2 Tl at 2.69 to 3.04 Å", "O3, O5, O9, O10, O12, O14, O15, O17, O18 and O21": "2 B at 1.36 to 1.52 Å (114 to 128° apart) and 1 Tl at 2.58 to 2.84 Å", "O7 and O13": "2 B at 1.45 to 1.47 Å (122 to 125° apart) and 2 Tl at 2.53 to 2.81 Å", "O11": "2 B at 1.36 and 1.49 Å (141° apart) and 1 Tl at 2.47 Å", "O16 and O19": "2 B at 1.37 to 1.46 Å (118 to 119° apart)"}, "shortest_distances_of_other_pairs_Å": {"Tl–B": 3.1, "Tl–Tl": 3.47}, "lowest_mixture_of_other_formulas": [{"formula": "TlB3O5", "space_group": "P2_12_12_1", "share_of_atoms": 0.692, "formation_energy_eV_per_atom": -2.339, "structure_is_from": "the Materials Project"}, {"formula": "TlBO2", "space_group": "P4_1", "share_of_atoms": 0.308, "formation_energy_eV_per_atom": -1.969, "structure_is_from": "the Materials Project"}], "energy_above_that_mixture_meV_per_atom": -10}, "measured": ["Measured at an unlisted temperature: a = 6.741 Å, b = 13.225 Å, c = 13.389 Å, α = 119.09°, β = 92.29° and γ = 91.01° (Penin et al., Journal of Solid State Chemistry, 2001; COD 1511502). The relaxed volume is 0.7% larger. In the measured cell, the relaxed fractional coordinates put every atom within 0.09 Å of its measured place.", "Measured: volume 13.35 Å³/atom (diffraction)."], "notes_on_the_results": {"notes": ["DFT reaches this structure both by itself and after a learned potential has taken the relaxation's first steps. No distortion of lower symmetry was looked for, except any that an order of spins or orbitals brings, so the crystal may be unstable against one.", "Through its 3 to 6 O, each Tl shares a face with 0 to 1 Tl, edges with 0 to 1 Tl and 1 to 3 B, and corners with 1 Tl (Tl–O–Tl 111 to 133°) and 4 to 6 B. Through its 3 to 4 O, each B shares edges with 0 to 3 Tl, and corners with 1 to 5 Tl and 3 to 4 B (B–O–B 114 to 141°).", "The relaxed crystal is itself among the listed phases, one from the Materials Project, and the Materials Project or the COD lists a sample in its space group.", "No moments survive from a start with parallel spins.", "The band gap is indirect, from the zone-boundary point k = (0, 0.5, 0) to a point near k = (−0.22, 0.11, 0.33). At their nearest, the two edges' k-points lie 0.29 Å⁻¹ apart. The least direct gap lies at a point near k = (−0.06, 0.29, 0.1). Here k is in the reciprocal axes of the conventional cell.", "Its band edges weren't searched for again with spin–orbit coupling, so its gap with that may be too wide."]}, "run_times": {"relaxation_and_ground_state": ["The learned potential PET-MAD, first guess at the structure, which DFT may not use (78 atoms): 30 s on 4 vCPUs (Intel Xeon).", "Our DFT code, r²SCAN single point, 3 runs (78 atoms, 12 k-points): from 13 s to 22 s (spin-polarised) on 16 vCPUs (AMD EPYC), summing to 49 s.", "Our DFT code, r²SCAN relaxation, 4 runs (78 atoms): from 19 s (12 k-points, 7 steps) to 40 s (48 k-points, 2 steps) on 16 vCPUs (AMD EPYC), summing to 1.8 min.", "Our DFT code, r²SCAN single point with band energies, 3 runs (78 atoms, 12 k-points): from 35 s (bands at 46 k-points) to 96 s (bands at 78 k-points) on 16 vCPUs (AMD EPYC), summing to 2.9 min.", "Our DFT code, r²SCAN+SOC single point with band energies (78 atoms, 12 k-points, bands at 12 k-points): 72 s on 16 vCPUs (AMD EPYC).", "Together these used 1.8 vCPU-hours."]}}